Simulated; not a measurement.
{"formula": "YMg9Pd3", "space_group": "C2/m", "property": "electric field gradients and quadrupole couplings", "method": {"name": "r²SCAN", "program": "our DFT code", "known_error": "In our tests on 74 crystals, 83 quadrupole couplings of various elements lay typically 10% from the measured ones, and within 25% four times in five, though small ones can be far off."}, "notes": ["The gradients are for atoms at rest. Vzz is the tensor's principal value of largest size. A coupling is the size of eQVzz/h, for the isotope's tabulated quadrupole moment Q (Stone, IAEA, INDC(NDS)-0833, 2021). A site's number counts its element's sites in the structure's order."], "caution": "Some of these results are doubtful; see the notes after them.", "values": {"sites": {"Y": {"Vzz_1e21_V_per_m2": 1.54, "asymmetry": 0.0}, "Mg1": {"Vzz_1e21_V_per_m2": -1.32, "asymmetry": 0.92, "Vzz_axis": "towards a neighbouring Pd", "isotope": "25Mg", "quadrupole_coupling_size_MHz": 6.37, "highest_NQR_line_MHz": 1.71}, "Mg2": {"Vzz_1e21_V_per_m2": -1.32, "asymmetry": 0.96, "Vzz_axis": "at 39° to its shortest bond (to Pd)", "isotope": "25Mg", "quadrupole_coupling_size_MHz": 6.34, "highest_NQR_line_MHz": 1.69}, "Mg3": {"Vzz_1e21_V_per_m2": -1.09, "asymmetry": 0.7, "Vzz_axis": "at 38° to its shortest bond (to Pd)", "isotope": "25Mg", "quadrupole_coupling_size_MHz": 5.25, "highest_NQR_line_MHz": 1.46}, "Pd1": {"Vzz_1e21_V_per_m2": -3.3, "asymmetry": 0.34, "isotope": "105Pd", "quadrupole_coupling_size_MHz": 52.6, "highest_NQR_line_MHz": 15.5}, "Pd2": {"Vzz_1e21_V_per_m2": -9.39, "asymmetry": 0.55, "isotope": "105Pd", "quadrupole_coupling_size_MHz": 150, "highest_NQR_line_MHz": 42.7}}}, "structure": {"cell": {"a": 5.599, "b": 13.763, "c": 7.247, "beta": 112.09}, "sites": [["Y", "2a", 0, 0, 0], ["Mg", "2c", 0, 0, 0.5], ["Mg", "8j", 0.0938, 0.3885, 0.2111], ["Mg", "8j", 0.1686, 0.1762, 0.3272], ["Pd", "2d", 0, 0.5, 0.5], ["Pd", "4e", 0.25, 0.25, 0]], "relaxed_in": "r²SCAN", "starting_structure": "a calculated one from the Alexandria database"}, "ground_state": {"method": "r²SCAN", "program": "our DFT code", "energy_above_hull_meV_per_atom": 50, "magnetic_order": "none"}, "notes_on_the_results": {"notes": ["The gradient at Pd1 and Pd2 is what is left of large parts that cancel. In our repeats of gradients over 0.3 × 10²¹ V/m² that passed our other checks, our DFT code's and VASP's sizes differed by over a quarter at 3 of 36 sites of Pd and 12 of 55 of Pt.", "At Y, Pd1 and Pd2, a coarser mesh of k-points may change the gradient by up to a quarter, or by 0.04 × 10²¹ V/m² where it is small.", "Where the asymmetry is near 1, Vzz's sign and axis say little."]}, "run_times": {"this_property": ["Our DFT code, r²SCAN single point with electric field gradients, 2 runs (13 atoms): 16 s (375 k-points) and 31 s (756 k-points) on 16 vCPUs (AMD EPYC)."]}}